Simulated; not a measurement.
{"formula": "Li2Pd3B", "space_group": "P4_332", "property": "sound speeds, the Debye temperature, and rough estimates of the thermal conductivity", "method": {"name": "Christoffel's equation for sound, starting from the crystal as relaxed in rev-vdW-DF2", "program": "VASP 6.6.1", "run_in": "rev-vdW-DF2", "by_quantity": ["Debye temperature, longitudinal speed of sound, transverse speed of sound: rev-vdW-DF2, from the elastic constants"], "in_general": "The elastic constants, from strained cells in the ground state's own method, give the speeds and the Debye temperature. Cahill's model gives the conductivity of a glass, and Slack's formula a rough one for the crystal, with no scattering calculated and the anharmonicity guessed from Poisson's ratio. In our test on 51 measured crystals, with r²SCAN's elastic constants, Slack's was typically off by a factor of 2.6, either way. The ground state's own program gives the stresses. Our own scripts fit the elastic constants to them, and apply the published formulas."}, "caution": "Some of these results are doubtful; see the notes after them.", "structure": {"cell": {"a": 6.783}, "sites": [["Li", "8c", 0.4453, 0.4453, 0.4453], ["Pd", "12d", 0.125, 0.6945, 0.5555], ["B", "4a", 0.125, 0.125, 0.125]], "relaxed_in": "rev-vdW-DF2", "starting_structure": "a measured one from the Crystallography Open Database"}, "values": {"longitudinal_sound_speed_of_a_polycrystal_in_km/s": 4.75, "shear_sound_speed_of_a_polycrystal_in_km/s": 2.07, "Debye_mean_of_the_sound_speeds_in_km/s": 2.31, "highest_sound_speed_in_any_direction_in_km/s": 5.07, "lowest_sound_speed_in_any_direction_in_km/s": 1.5, "acoustic_impedance_of_a_polycrystal_in_MRayl": 34.8, "Debye_temperature_from_the_elastic_constants_in_K": 292, "least_lattice_thermal_conductivity_at_300_K_by_Cahill's_model_in_W/(m_K)": 0.81, "lattice_thermal_conductivity_at_300_K_by_Slack's_formula_in_W/(m_K)": null}, "notes_on_the_results": {"notes": ["Sound, from the elastic constants by VASP's rev-vdW-DF2: in a polycrystal 4.75 km/s lengthwise and 2.07 in shear, from a bulk modulus of 123 GPa, a shear modulus of 31.5 GPa and a density of 7.32 g/cm³. Its acoustic impedance is 34.8 MRayl.", "The three waves' speeds in km/s are 4.46, 2.57 and 2.57 along a. Over all directions they range from 1.50 to 5.07.", "Debye temperature: 292 K, from a mean speed of 2.31 km/s, which is over the single crystal's directions and weights the slowest waves most.", "Cahill's model gives 0.81 W/(m K) at 300 K for the conductivity that its lattice would have as a glass, which is roughly the least that it could have.", "In rev-vdW-DF2 it is a metal, whose electrons carry and scatter heat, so Slack's estimate is left out.", "A strain moves atoms by up to 0.11 Å, so a constant may depend on the strain's size."]}, "run_times": {"this_calculation": ["The learned potential PET-OMat, finite-difference Hessian to precondition DFT's relaxation, 3 runs (24 atoms): 7 to 11 s each on 4 vCPUs, summing to 28 s.", "VASP, rev-vdW-DF2 relaxation in a fixed cell for the elastic constants, 3 runs (24 atoms, 9×9×9 k-mesh): from 5.6 min (3 steps) to 2.2 h (12 steps) on 32 vCPUs (AMD EPYC), summing to 3.2 h.", "VASP, rev-vdW-DF2 single point for the elastic constants (24 atoms, 9×9×9 k-mesh): 3.6 min on 32 vCPUs (AMD EPYC).", "Together these used 105 vCPU-hours."]}}